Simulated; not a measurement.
{"formula": "Y5Rh2Sn", "space_group": "I4/mcm", "property": "electric field gradients and quadrupole couplings", "method": {"name": "r²SCAN", "program": "dft", "known_error": "In our tests on 74 crystals, 83 quadrupole couplings of various elements lay typically 10% from the measured ones, and within 25% four times in five, though small ones can be far off."}, "notes": ["The gradients are for atoms at rest. Vzz is the tensor's principal value of largest size. A site's number counts its element's sites in the structure's order.", "Spin–orbit coupling is left out, which can move the gradients at and beside Sn. In our tests it moved some heavy elements' by next to nothing, and Bi's in Bi₂Se₃ by over half."], "caution": "Some of these results are doubtful; see the notes after them.", "values": {"sites": {"Y1": {"Vzz_1e21_V_per_m2": 3.87, "asymmetry": 0.0}, "Y2": {"Vzz_1e21_V_per_m2": -1.4, "asymmetry": 0.16}, "Rh": {"Vzz_1e21_V_per_m2": -5.86, "asymmetry": 0.23, "Vzz_axis": "at right angles to c (towards a neighbouring Rh)"}, "Sn": {"Vzz_1e21_V_per_m2": -2.53, "asymmetry": 0.0}}}, "structure": {"cell": {"a": 7.771, "c": 13.45}, "sites": [["Y", "4c", 0, 0, 0], ["Y", "16l", 0.1583, 0.6583, 0.136], ["Rh", "8h", 0.3614, 0.8614, 0], ["Sn", "4a", 0, 0, 0.25]], "relaxed_in": "r²SCAN", "starting_structure": "a calculated one from the Alexandria database"}, "ground_state": {"method": "r²SCAN", "program": "dft", "energy_above_hull_meV_per_atom": 33, "magnetic_order": "none"}, "notes_on_the_results": {"notes": ["By Löwdin's projections, Rh's d orbitals hold 8.47 electrons, and dxy + dx²−y² − (dxz + dyz)/2 − dz² is +0.04, with z along the axis of Vzz. These counts move charge from anions to cations, so they compare only between sites with like neighbours, and to about 0.03 electron. A positive imbalance makes Vzz more positive, but uneven p orbitals, which aren't counted, often outweigh it.", "At Y1, Y2 and Sn, a coarser mesh of k-points may change the gradient by up to a quarter, or by 0.04 × 10²¹ V/m² where it is small."]}, "run_times": {"this_property": ["r²SCAN single point with electric field gradients (16 atoms, 8×8×8 k-mesh): 16 s on 16 vCPUs (AMD EPYC).", "r²SCAN single point with electric field gradients (16 atoms, 245 k-points): 27 s on 4 vCPUs (AMD EPYC).", "r²SCAN single point (16 atoms, 245 k-points): 48 s on 4 vCPUs (AMD EPYC).", "Together these used 9.3 vCPU-minutes."]}}